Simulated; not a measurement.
{"formula": "Na2TlFeF6", "space_group": "R3", "property": "effective masses", "method": {"name": "r²SCAN+U without spin–orbit coupling or phonons, as the bare bands' conductivity masses, averaged over each edge's carriers at 300 K", "program": "The DFT code and BoltzTraP2 26.3.1"}, "notes": ["A carrier's mass is the harmonic mean over directions.", "The distance to the next band is the least at one k-point, among the states within 0.1 eV of the edge.", "The masses are averaged over magnetic domains.", "Spin–orbit coupling on its heavy atoms can change the masses markedly.", "The moments are held in their order, which a real crystal may have lost at 300 K. Another order, even of nearly the same energy, can halve or double a heavy mass.", "Values are capped at 50 mₑ. A heavier mass is only rough, and the interpolation's noise can make it far too light.", "These masses can depend strongly on the U, and with the same U two codes differed by a quarter in one of our tests. Real carriers in such a crystal may hop as small polarons, which are left out.", "The remaining notes are on the crystal's structure and ground state.", "In our tests on five chlorides and bromides, the gap in r²SCAN with a U was up to 1.5 eV too narrow. We have tested no fluoride, whose gap may be several eV too narrow.", "r²SCAN+U can choose the wrong magnetic order, or give one to a crystal that really has none."], "caution": "Some of these results are doubtful; see the notes after them.", "structure": {"cell": {"a": 5.758, "c": 15.728}, "sites": [["Na", "3a", 0, 0, 0], ["Na", "3a", 0, 0, 0.4776], ["Tl", "3a", 0, 0, 0.2115], ["Fe", "3a", 0, 0, 0.6776], ["F", "9b", 0.0438, 0.5994, 0.2638], ["F", "9b", 0.0521, 0.3684, 0.4063]], "relaxed_in": "r²SCAN+U (U = 2.5 eV on Fe)", "starting_structure": "a calculated one from the Alexandria database"}, "values": {"electron_mass_mₑ": "over 50", "electron_masses_by_direction_mₑ": {"in the ab plane": "over 50", "along c": "over 50"}, "electron_density_of_states_mass_mₑ": "over 50", "distance_to_the_next_conduction_band_of_its_spin_eV": 0.0, "hole_mass_mₑ": 7.2, "hole_masses_by_direction_mₑ": {"in the ab plane": 7.3, "along c": 7.0}, "hole_density_of_states_mass_mₑ": 6.5, "effective_density_of_valence_states_at_300_K_per_cm3": 4.2e+20, "distance_to_the_next_valence_band_of_its_spin_eV": 0.01}, "ground_state": {"method": "r²SCAN+U", "program": "dft", "energy_above_hull_meV_per_atom": 55, "magnetic_order": "antiferromagnetic", "kind_of_order_is_decided_in_this_method": false}, "notes_on_the_results": {"notes": ["Electrons: 540 mₑ in the ab plane and 260 along c, with a harmonic mean of 400. Their density-of-states mass, with all bands and valleys, is 54 mₑ. At the edge's own wavevector, the next band of its spin lies 0.01 eV higher. Among the states within 0.1 eV of the edge, that vertical distance falls to zero.", "The magnetic cell is twice as large as the crystal's primitive cell. That folds the bands, so the next band can be the same one, brought from another wavevector.", "A check of the slopes at some points suggests that the interpolation makes the electrons about 8% too heavy.", "The remaining notes are on the crystal's structure and ground state.", "The magnetic order is undecided, since the lowest states are too close to rank with confidence.", "The gap depends on the order: in r²SCAN+U and on the same k-points, another state, with a net moment of 5.0 μB per formula unit, has a gap that is 0.14 eV narrower."], "on_the_method": {"known_error": "We have no test on magnets or on bands as narrow as its electrons' and holes', whose masses depend strongly on the functional and the U, and whose real carriers often hop as small polarons."}}, "run_times": {"this_property": ["r²SCAN+U single point with band energies, 6 runs (20 atoms, 200 k-points, spin-polarised): from 21 s (bands at 1 k-point) to 2.3 min (bands at 320 k-points) on 16 vCPUs, summing to 8.1 min.", "BoltzTraP2, band interpolation and Boltzmann transport (20 atoms, 10 bands, 386 irreducible k-points): 9 s on 4 vCPUs (Intel Xeon).", "Together these used 2.2 vCPU-hours."]}}